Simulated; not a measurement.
{"formula": "Ca5V3O12(O2)", "space_group": "P6_3/m", "property": "shifts of the vibrations at Γ with pressure", "method": {"name": "harmonic modes at Γ, from force constants by displacements in r²SCAN, in cells with 2% less and more volume, with the shape and atoms relaxed, in the same magnetic order", "program": "The DFT code, with our own scripts for the modes and their slopes", "known_error": "In our only test on a metal, Sb, the slope was nearly twice the measured one, while in 14 insulators without moments, half of 62 measured slopes, all under 10 cm⁻¹ per GPa, were met within 0.4."}, "notes": ["A Grüneisen parameter is −d ln ν/d ln V, and a slope is that times the frequency over the bulk modulus, both at zero pressure and 0 K.", "Under 50 cm⁻¹ neither a Grüneisen parameter nor a slope counts as a value, since a small error in the forces can change them much.", "In our tests, two codes' Grüneisen parameters differed by up to 0.15 for lines above 170 cm⁻¹, and mostly by up to 0.4 for those from 90 to 150, and none under 90 was compared. For a line near 90 cm⁻¹ that pressure softens fast, they were −5.9 and −4.4.", "In our tests on 20 non-magnetic metals in r²SCAN, 1.5 times the k-points along each axis changed the highest line's Grüneisen parameter by 3% or less in 18, and by 10 and 14% in the other two.", "The k-points can move a metal's low modes far: in our tests a denser mesh raised one by half in one metal, and made a large imaginary one real in another.", "The remaining notes are on the crystal's structure and ground state.", "r²SCAN can give a metal moments that are too large, or that the real one lacks, and can choose the wrong order."], "caution": "Some of these results are doubtful; see the notes after them.", "structure": {"cell": {"a": 9.866, "c": 6.912}, "sites": [["Ca", "4f", "1/3", "2/3", 0.0026], ["Ca", "6h", 0.2527, 0.0149, 0.25], ["V", "6h", 0.4058, 0.3754, 0.25], ["O", "4e", 0, 0, 0.095], ["O", "6h", 0.1651, 0.6635, 0.25], ["O", "6h", 0.5287, 0.1366, 0.25], ["O", "12i", 0.0883, 0.3421, 0.5548]], "relaxed_in": "r²SCAN", "starting_structure": "a guess, made by putting other elements into another crystal's structure, and relaxing or resizing it with learned potentials"}, "values": {"highest_mode_slope_cm-1_per_GPa": 2.6, "highest_mode_gruneisen_parameter": 0.12, "least_gruneisen_parameter_of_modes_from_50_cm-1": null, "modes": [{"frequency_cm-1": 48, "symmetry": "E1g", "allowed_in": "Raman", "gruneisen_parameter": null, "slope_cm-1_per_GPa": null, "kinetic_energy_and_motion": "O 56%, Ca 34%"}, {"frequency_cm-1": 80, "symmetry": "E1u", "allowed_in": "infrared", "gruneisen_parameter": -0.3, "slope_cm-1_per_GPa": -0.4, "kinetic_energy_and_motion": "O 49%, Ca 37%"}, {"frequency_cm-1": 82, "symmetry": "Bu", "allowed_in": "neither Raman nor infrared", "gruneisen_parameter": null, "slope_cm-1_per_GPa": null, "kinetic_energy_and_motion": "O 47%, V 28%, Ca 25%"}, {"frequency_cm-1": 89, "symmetry": "E2u", "allowed_in": "neither Raman nor infrared", "gruneisen_parameter": 1.8, "slope_cm-1_per_GPa": 2.6, "kinetic_energy_and_motion": "O 63%, Ca 31%"}, {"frequency_cm-1": 95, "symmetry": "Au", "allowed_in": "infrared", "gruneisen_parameter": 2.8, "slope_cm-1_per_GPa": 4.3, "kinetic_energy_and_motion": "O 95%; shifts O₂ groups"}, {"frequency_cm-1": 101, "symmetry": "Bg", "allowed_in": "neither Raman nor infrared", "gruneisen_parameter": -1.0, "slope_cm-1_per_GPa": -1.7, "kinetic_energy_and_motion": "O 73%, Ca 25%"}, {"frequency_cm-1": 107, "symmetry": "Ag", "allowed_in": "Raman", "gruneisen_parameter": null, "slope_cm-1_per_GPa": null, "kinetic_energy_and_motion": "O 58%, V 23%, Ca 19%"}, {"frequency_cm-1": 108, "symmetry": "E2g", "allowed_in": "Raman", "gruneisen_parameter": 0.3, "slope_cm-1_per_GPa": 0.6, "kinetic_energy_and_motion": "Ca 44%, O 44%"}, {"frequency_cm-1": 117, "symmetry": "E1g", "allowed_in": "Raman", "gruneisen_parameter": 0.6, "slope_cm-1_per_GPa": 1.1, "kinetic_energy_and_motion": "Ca 43%, O 36%, V 21%"}, {"frequency_cm-1": 121, "symmetry": "E2g", "allowed_in": "Raman", "gruneisen_parameter": 0.2, "slope_cm-1_per_GPa": 0.4, "kinetic_energy_and_motion": "Ca 45%, O 33%, V 22%"}, {"frequency_cm-1": 129, "symmetry": "E2u", "allowed_in": "neither Raman nor infrared", "gruneisen_parameter": 1.6, "slope_cm-1_per_GPa": 3.3, "kinetic_energy_and_motion": "Ca 39%, O 31%, V 30%"}, {"frequency_cm-1": 132, "symmetry": "Au", "allowed_in": "infrared", "gruneisen_parameter": -1.4, "slope_cm-1_per_GPa": -3.1, "kinetic_energy_and_motion": "O 97%"}, {"frequency_cm-1": 133, "symmetry": "Ag", "allowed_in": "Raman", "gruneisen_parameter": 0.4, "slope_cm-1_per_GPa": 0.8, "kinetic_energy_and_motion": "Ca 36%, O 35%, V 29%"}, {"frequency_cm-1": 141, "symmetry": "Bg", "allowed_in": "neither Raman nor infrared", "gruneisen_parameter": 0.5, "slope_cm-1_per_GPa": 1.1, "kinetic_energy_and_motion": "O 38%, Ca 36%, V 26%"}, {"frequency_cm-1": 148, "symmetry": "Bu", "allowed_in": "neither Raman nor infrared", "gruneisen_parameter": 0.8, "slope_cm-1_per_GPa": 1.9, "kinetic_energy_and_motion": "Ca 54%, O 44%"}, {"frequency_cm-1": 153, "symmetry": "E2g", "allowed_in": "Raman", "gruneisen_parameter": 0.8, "slope_cm-1_per_GPa": 2.0, "kinetic_energy_and_motion": "O 42%, Ca 32%, V 27%"}, {"frequency_cm-1": 156, "symmetry": "E1u", "allowed_in": "infrared", "gruneisen_parameter": null, "slope_cm-1_per_GPa": null, "kinetic_energy_and_motion": "O 46%, Ca 45%"}, {"frequency_cm-1": 157, "symmetry": "E2u", "allowed_in": "neither Raman nor infrared", "gruneisen_parameter": 3.5, "slope_cm-1_per_GPa": 9.0, "kinetic_energy_and_motion": "O 67%, Ca 32%; shifts O₂ groups"}, {"frequency_cm-1": 170, "symmetry": "Au", "allowed_in": "infrared", "gruneisen_parameter": 1.42, "slope_cm-1_per_GPa": 3.9, "kinetic_energy_and_motion": "Ca 75%, O 25%"}, {"frequency_cm-1": 178, "symmetry": "E1u", "allowed_in": "infrared", "gruneisen_parameter": 4.17, "slope_cm-1_per_GPa": 12.1, "kinetic_energy_and_motion": "O 62%, Ca 35%; shifts O₂ groups"}, {"frequency_cm-1": 185, "symmetry": "Bg", "allowed_in": "neither Raman nor infrared", "gruneisen_parameter": 0.49, "slope_cm-1_per_GPa": 1.5, "kinetic_energy_and_motion": "Ca 56%, O 38%"}, {"frequency_cm-1": 185, "symmetry": "E1g", "allowed_in": "Raman", "gruneisen_parameter": 0.4, "slope_cm-1_per_GPa": 1.2, "kinetic_energy_and_motion": "O 52%, Ca 46%"}, {"frequency_cm-1": 188, "symmetry": "Bu", "allowed_in": "neither Raman nor infrared", "gruneisen_parameter": -0.02, "slope_cm-1_per_GPa": -0.1, "kinetic_energy_and_motion": "Ca 64%, O 22%"}, {"frequency_cm-1": 196, "symmetry": "E2g", "allowed_in": "Raman", "gruneisen_parameter": 0.6, "slope_cm-1_per_GPa": 1.9, "kinetic_energy_and_motion": "O 50%, Ca 40%"}, {"frequency_cm-1": 202, "symmetry": "Bu", "allowed_in": "neither Raman nor infrared", "gruneisen_parameter": 0.94, "slope_cm-1_per_GPa": 3.1, "kinetic_energy_and_motion": "O 63%, V 25%"}, {"frequency_cm-1": 204, "symmetry": "E1u", "allowed_in": "infrared", "gruneisen_parameter": 0.76, "slope_cm-1_per_GPa": 2.5, "kinetic_energy_and_motion": "Ca 62%, O 27%"}, {"frequency_cm-1": 207, "symmetry": "E2u", "allowed_in": "neither Raman nor infrared", "gruneisen_parameter": 1.47, "slope_cm-1_per_GPa": 5.0, "kinetic_energy_and_motion": "O 60%, Ca 32%"}, {"frequency_cm-1": 208, "symmetry": "Ag", "allowed_in": "Raman", "gruneisen_parameter": 1.45, "slope_cm-1_per_GPa": 4.9, "kinetic_energy_and_motion": "Ca 52%, O 41%"}, {"frequency_cm-1": 210, "symmetry": "E2g", "allowed_in": "Raman", "gruneisen_parameter": 1.35, "slope_cm-1_per_GPa": 4.6, "kinetic_energy_and_motion": "Ca 61%, O 28%"}, {"frequency_cm-1": 211, "symmetry": "E1g", "allowed_in": "Raman", "gruneisen_parameter": 0.78, "slope_cm-1_per_GPa": 2.7, "kinetic_energy_and_motion": "Ca 48%, O 37%"}, {"frequency_cm-1": 217, "symmetry": "Ag", "allowed_in": "Raman", "gruneisen_parameter": -0.42, "slope_cm-1_per_GPa": -1.5, "kinetic_energy_and_motion": "Ca 52%, O 24%, V 23%"}, {"frequency_cm-1": 218, "symmetry": "E2u", "allowed_in": "neither Raman nor infrared", "gruneisen_parameter": 0.9, "slope_cm-1_per_GPa": 3.2, "kinetic_energy_and_motion": "O 68%, Ca 29%"}, {"frequency_cm-1": 219, "symmetry": "Bg", "allowed_in": "neither Raman nor infrared", "gruneisen_parameter": 1.67, "slope_cm-1_per_GPa": 6.0, "kinetic_energy_and_motion": "Ca 41%, O 34%, V 25%"}, {"frequency_cm-1": 230, "symmetry": "Ag", "allowed_in": "Raman", "gruneisen_parameter": 1.23, "slope_cm-1_per_GPa": 4.6, "kinetic_energy_and_motion": "Ca 45%, O 44%"}, {"frequency_cm-1": 231, "symmetry": "E1u", "allowed_in": "infrared", "gruneisen_parameter": 0.37, "slope_cm-1_per_GPa": 1.4, "kinetic_energy_and_motion": "O 46%, Ca 38%, V 16%"}, {"frequency_cm-1": 232, "symmetry": "Bu", "allowed_in": "neither Raman nor infrared", "gruneisen_parameter": 0.06, "slope_cm-1_per_GPa": 0.2, "kinetic_energy_and_motion": "O 38%, Ca 37%, V 25%"}, {"frequency_cm-1": 232, "symmetry": "E2g", "allowed_in": "Raman", "gruneisen_parameter": 2.54, "slope_cm-1_per_GPa": 9.6, "kinetic_energy_and_motion": "O 83%, Ca 16%; turns O₂ groups"}, {"frequency_cm-1": 242, "symmetry": "Au", "allowed_in": "infrared", "gruneisen_parameter": 1.02, "slope_cm-1_per_GPa": 4.0, "kinetic_energy_and_motion": "Ca 58%, V 21%, O 20%"}, {"frequency_cm-1": 249, "symmetry": "E2g", "allowed_in": "Raman", "gruneisen_parameter": 0.54, "slope_cm-1_per_GPa": 2.2, "kinetic_energy_and_motion": "Ca 46%, O 38%, V 16%"}, {"frequency_cm-1": 258, "symmetry": "E1u", "allowed_in": "infrared", "gruneisen_parameter": 0.63, "slope_cm-1_per_GPa": 2.6, "kinetic_energy_and_motion": "O 50%, Ca 38%"}, {"frequency_cm-1": 277, "symmetry": "Bg", "allowed_in": "neither Raman nor infrared", "gruneisen_parameter": 1.21, "slope_cm-1_per_GPa": 5.5, "kinetic_energy_and_motion": "O 68%, Ca 32%"}, {"frequency_cm-1": 281, "symmetry": "E1g", "allowed_in": "Raman", "gruneisen_parameter": 1.87, "slope_cm-1_per_GPa": 8.6, "kinetic_energy_and_motion": "O 74%, Ca 22%"}, {"frequency_cm-1": 281, "symmetry": "Ag", "allowed_in": "Raman", "gruneisen_parameter": 0.45, "slope_cm-1_per_GPa": 2.1, "kinetic_energy_and_motion": "Ca 78%, O 20%"}, {"frequency_cm-1": 283, "symmetry": "E2u", "allowed_in": "neither Raman nor infrared", "gruneisen_parameter": 1.55, "slope_cm-1_per_GPa": 7.2, "kinetic_energy_and_motion": "O 64%, Ca 33%"}, {"frequency_cm-1": 287, "symmetry": "Au", "allowed_in": "infrared", "gruneisen_parameter": 1.33, "slope_cm-1_per_GPa": 6.3, "kinetic_energy_and_motion": "O 78%, Ca 22%"}, {"frequency_cm-1": 299, "symmetry": "Bu", "allowed_in": "neither Raman nor infrared", "gruneisen_parameter": 0.34, "slope_cm-1_per_GPa": 1.7, "kinetic_energy_and_motion": "Ca 95%"}, {"frequency_cm-1": 318, "symmetry": "Bu", "allowed_in": "neither Raman nor infrared", "gruneisen_parameter": -0.3, "slope_cm-1_per_GPa": -1.6, "kinetic_energy_and_motion": "O 95%; shifts O₂ groups"}, {"frequency_cm-1": 350, "symmetry": "E2u", "allowed_in": "neither Raman nor infrared", "gruneisen_parameter": 0.35, "slope_cm-1_per_GPa": 2.0, "kinetic_energy_and_motion": "O 89%"}, {"frequency_cm-1": 351, "symmetry": "Ag", "allowed_in": "Raman", "gruneisen_parameter": 0.3, "slope_cm-1_per_GPa": 1.7, "kinetic_energy_and_motion": "O 77%"}, {"frequency_cm-1": 353, "symmetry": "Bg", "allowed_in": "neither Raman nor infrared", "gruneisen_parameter": 0.6, "slope_cm-1_per_GPa": 3.5, "kinetic_energy_and_motion": "O 92%"}, {"frequency_cm-1": 354, "symmetry": "E1g", "allowed_in": "Raman", "gruneisen_parameter": 0.7, "slope_cm-1_per_GPa": 4.1, "kinetic_energy_and_motion": "O 90%"}, {"frequency_cm-1": 356, "symmetry": "E1u", "allowed_in": "infrared", "gruneisen_parameter": 0.18, "slope_cm-1_per_GPa": 1.1, "kinetic_energy_and_motion": "O 83%"}, {"frequency_cm-1": 360, "symmetry": "Au", "allowed_in": "infrared", "gruneisen_parameter": 0.37, "slope_cm-1_per_GPa": 2.2, "kinetic_energy_and_motion": "O 79%, V 17%"}, {"frequency_cm-1": 363, "symmetry": "Bu", "allowed_in": "neither Raman nor infrared", "gruneisen_parameter": 0.41, "slope_cm-1_per_GPa": 2.4, "kinetic_energy_and_motion": "O 77%, V 21%"}, {"frequency_cm-1": 365, "symmetry": "E2g", "allowed_in": "Raman", "gruneisen_parameter": 0.38, "slope_cm-1_per_GPa": 2.2, "kinetic_energy_and_motion": "O 93%"}, {"frequency_cm-1": 367, "symmetry": "E2u", "allowed_in": "neither Raman nor infrared", "gruneisen_parameter": 0.41, "slope_cm-1_per_GPa": 2.4, "kinetic_energy_and_motion": "O 90%"}, {"frequency_cm-1": 395, "symmetry": "E1u", "allowed_in": "infrared", "gruneisen_parameter": 0.38, "slope_cm-1_per_GPa": 2.4, "kinetic_energy_and_motion": "O 86%"}, {"frequency_cm-1": 397, "symmetry": "E1g", "allowed_in": "Raman", "gruneisen_parameter": 0.35, "slope_cm-1_per_GPa": 2.3, "kinetic_energy_and_motion": "O 89%"}, {"frequency_cm-1": 401, "symmetry": "E2g", "allowed_in": "Raman", "gruneisen_parameter": 0.27, "slope_cm-1_per_GPa": 1.8, "kinetic_energy_and_motion": "O 71%, V 22%"}, {"frequency_cm-1": 410, "symmetry": "Ag", "allowed_in": "Raman", "gruneisen_parameter": 0.52, "slope_cm-1_per_GPa": 3.5, "kinetic_energy_and_motion": "O 85%"}, {"frequency_cm-1": 413, "symmetry": "E1u", "allowed_in": "infrared", "gruneisen_parameter": 0.32, "slope_cm-1_per_GPa": 2.1, "kinetic_energy_and_motion": "O 80%, V 19%"}, {"frequency_cm-1": 413, "symmetry": "Bg", "allowed_in": "neither Raman nor infrared", "gruneisen_parameter": 0.29, "slope_cm-1_per_GPa": 2.0, "kinetic_energy_and_motion": "O 90%"}, {"frequency_cm-1": 415, "symmetry": "Au", "allowed_in": "infrared", "gruneisen_parameter": 0.61, "slope_cm-1_per_GPa": 4.2, "kinetic_energy_and_motion": "O 98%"}, {"frequency_cm-1": 416, "symmetry": "E1g", "allowed_in": "Raman", "gruneisen_parameter": 0.95, "slope_cm-1_per_GPa": 6.5, "kinetic_energy_and_motion": "O 99%; turns O₂ groups"}, {"frequency_cm-1": 419, "symmetry": "Bu", "allowed_in": "neither Raman nor infrared", "gruneisen_parameter": 0.41, "slope_cm-1_per_GPa": 2.8, "kinetic_energy_and_motion": "O 93%"}, {"frequency_cm-1": 444, "symmetry": "Bu", "allowed_in": "neither Raman nor infrared", "gruneisen_parameter": 0.4, "slope_cm-1_per_GPa": 2.9, "kinetic_energy_and_motion": "O 81%, V 18%"}, {"frequency_cm-1": 445, "symmetry": "Ag", "allowed_in": "Raman", "gruneisen_parameter": 0.29, "slope_cm-1_per_GPa": 2.1, "kinetic_energy_and_motion": "O 82%, V 16%"}, {"frequency_cm-1": 454, "symmetry": "E2g", "allowed_in": "Raman", "gruneisen_parameter": 0.16, "slope_cm-1_per_GPa": 1.2, "kinetic_energy_and_motion": "O 86%"}, {"frequency_cm-1": 802, "symmetry": "E2g", "allowed_in": "Raman", "gruneisen_parameter": 0.6, "slope_cm-1_per_GPa": 7.9, "kinetic_energy_and_motion": "O 69%, V 31%; stretches V–O"}, {"frequency_cm-1": 813, "symmetry": "Ag", "allowed_in": "Raman", "gruneisen_parameter": 0.49, "slope_cm-1_per_GPa": 6.5, "kinetic_energy_and_motion": "O 73%, V 26%; stretches V–O"}, {"frequency_cm-1": 813, "symmetry": "Bu", "allowed_in": "neither Raman nor infrared", "gruneisen_parameter": 0.47, "slope_cm-1_per_GPa": 6.2, "kinetic_energy_and_motion": "O 74%, V 26%; stretches V–O"}, {"frequency_cm-1": 816, "symmetry": "E1u", "allowed_in": "infrared", "gruneisen_parameter": 0.38, "slope_cm-1_per_GPa": 5.0, "kinetic_energy_and_motion": "O 68%, V 32%; stretches V–O"}, {"frequency_cm-1": 819, "symmetry": "Au", "allowed_in": "infrared", "gruneisen_parameter": 0.63, "slope_cm-1_per_GPa": 8.4, "kinetic_energy_and_motion": "O 68%, V 32%; stretches V–O"}, {"frequency_cm-1": 835, "symmetry": "E1g", "allowed_in": "Raman", "gruneisen_parameter": 0.6, "slope_cm-1_per_GPa": 8.2, "kinetic_energy_and_motion": "O 67%, V 33%; stretches V–O"}, {"frequency_cm-1": 841, "symmetry": "Bg", "allowed_in": "neither Raman nor infrared", "gruneisen_parameter": 0.54, "slope_cm-1_per_GPa": 7.4, "kinetic_energy_and_motion": "O 70%, V 30%; stretches V–O"}, {"frequency_cm-1": 842, "symmetry": "E2u", "allowed_in": "neither Raman nor infrared", "gruneisen_parameter": 0.63, "slope_cm-1_per_GPa": 8.6, "kinetic_energy_and_motion": "O 68%, V 32%; stretches V–O"}, {"frequency_cm-1": 855, "symmetry": "E2g", "allowed_in": "Raman", "gruneisen_parameter": 0.35, "slope_cm-1_per_GPa": 4.9, "kinetic_energy_and_motion": "O 65%, V 35%; stretches V–O"}, {"frequency_cm-1": 868, "symmetry": "E1u", "allowed_in": "infrared", "gruneisen_parameter": 0.28, "slope_cm-1_per_GPa": 4.0, "kinetic_energy_and_motion": "O 90%; stretches V–O"}, {"frequency_cm-1": 876, "symmetry": "Bu", "allowed_in": "neither Raman nor infrared", "gruneisen_parameter": 0.57, "slope_cm-1_per_GPa": 8.1, "kinetic_energy_and_motion": "O 91%; stretches V–O"}, {"frequency_cm-1": 878, "symmetry": "Ag", "allowed_in": "Raman", "gruneisen_parameter": 0.53, "slope_cm-1_per_GPa": 7.6, "kinetic_energy_and_motion": "O 85%; stretches V–O"}, {"frequency_cm-1": 879, "symmetry": "E2g", "allowed_in": "Raman", "gruneisen_parameter": 0.33, "slope_cm-1_per_GPa": 4.8, "kinetic_energy_and_motion": "O 97%; stretches V–O"}, {"frequency_cm-1": 886, "symmetry": "E1u", "allowed_in": "infrared", "gruneisen_parameter": 0.41, "slope_cm-1_per_GPa": 6.0, "kinetic_energy_and_motion": "O 75%, V 25%; stretches V–O"}, {"frequency_cm-1": 905, "symmetry": "Ag", "allowed_in": "Raman", "gruneisen_parameter": -0.03, "slope_cm-1_per_GPa": -0.5, "kinetic_energy_and_motion": "O 76%, V 23%; stretches V–O"}, {"frequency_cm-1": 952, "symmetry": "Bu", "allowed_in": "neither Raman nor infrared", "gruneisen_parameter": -0.02, "slope_cm-1_per_GPa": -0.3, "kinetic_energy_and_motion": "O 71%, V 29%; stretches V–O"}, {"frequency_cm-1": 1004, "symmetry": "Bg", "allowed_in": "neither Raman nor infrared", "gruneisen_parameter": 0.15, "slope_cm-1_per_GPa": 2.5, "kinetic_energy_and_motion": "O 97%; stretches O–O"}, {"frequency_cm-1": 1274, "symmetry": "Ag", "allowed_in": "Raman", "gruneisen_parameter": 0.12, "slope_cm-1_per_GPa": 2.6, "kinetic_energy_and_motion": "O 100%; stretches O–O"}], "bulk_modulus_GPa": 61, "percent_change_of_axes_for_1_percent_of_volume": {"a": 0.53, "c": -0.06}}, "ground_state": {"method": "r²SCAN", "program": "dft", "energy_above_hull_meV_per_atom": 0, "magnetic_order": "ferromagnetic", "kind_of_order_is_decided_in_this_method": false}, "notes_on_the_results": {"notes": ["In frozen waves, with the same functional and other k-points, the mode nearest to the one at 48 cm⁻¹ lies at 76, so that frequency is doubtful.", "In frozen waves, with the same functional and other k-points, the mode nearest to the one at 318 cm⁻¹ lies at 299, so that frequency is doubtful.", "The lines at 82, 107 and 156 cm⁻¹ move too unevenly on the two sides to have a single slope. Squeezing and stretching give Grüneisen parameters of 5.60 and 1.82 at 82 cm⁻¹; 2.71 and −0.04 at 107 cm⁻¹; 1.50 and 0.51 at 156 cm⁻¹. Any other figure for such a line is the mean of the two sides', and counts as no value.", "If it's really a metal, free electrons largely hide the infrared lines.", "Its harmonic spectrum, by frozen waves, has a mode of 900i cm⁻¹ at M. Harmonic force constants are symmetric, but those from this crystal's frozen waves depart from that by up to 2 eV/Å², where under 0.01 is usual. So the waves' forces are unsound, perhaps because the electrons didn't keep one state as the atoms moved, and they don't show whether the crystal would distort. The same may have spoilt the numbers here. r²SCAN can invent an imaginary mode in a magnetic metal: in our test it gave a stable ferromagnet (hcp Co) a large one, in two programs.", "The remaining notes are on the crystal's structure and ground state.", "The magnetic order is undecided, since the lowest states are too close to rank with confidence.", "The crystal's O₂ or O₃ groups have unpaired electrons, which r²SCAN spreads into a band. The superoxides of K, Rb and Cs are really insulators (Kováčik et al., 2012, arXiv:1206.1423), and this crystal may well be one too."]}, "run_times": {"this_property": ["r²SCAN relaxation in a fixed cell, 5 runs (44 atoms, 175 k-points, spin-polarised): from 50 s (4 steps) to 2.1 min (6 steps) on 16 vCPUs (AMD EPYC), summing to 7.7 min.", "r²SCAN finite-difference Γ-point phonons with their ground state, 3 runs (44 atoms, 175 k-points, spin-polarised): 3.0 to 3.5 h each on 16 vCPUs (AMD EPYC), summing to 9.9 h.", "Together these used 160 vCPU-hours."]}}